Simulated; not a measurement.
{"material": "perovskite PbTiO₃, stress-free", "wanted": "its permittivity, soft modes and gap, as a capacitor's dielectric", "series": ["perovskite ATiO₃, stress-free: A changes", "perovskite PbMO₃, stress-free: M changes"], "method": "Plane-wave PAW DFT in VASP 6.6.1 (a patched build, r10 and r13), at 0 K and without spin, in a neutral periodic cell, Pb₄Ti₄O₁₂. It has a cutoff of 600 eV, mostly the GW potentials, a correction for Pulay stress, and 16 k-points, moved a quarter of a step off Γ. The learned potential PET-MAD searched for distortions from 34 shaken starts, and PBEsol relaxed its lowest minimum. Each functional relaxed the atoms and the lattice itself, and went on downhill wherever a vibration at Γ was unstable, alone or with a strain, whose stiffness was taken from the learned potential. So only distortions with this cell's period were tried. Force constants are by central differences: along all 57 directions in PBEsol, and along the soft and polar ones (12 in r²SCAN+rVV10 and 12 in the LDA) in the others, with PBEsol's between the rest. Optical permittivities and Born charges are by perturbation theory, which VASP doesn't have for meta-GGAs. So each permittivity that is labelled r²SCAN+rVV10 has that functional's structure and forces, but PBEsol's optical part and Born charges on that structure. For fields of 1 MV/cm, the atoms are relaxed at fixed strain under the field's forces on their zero-field Born charges, with the symmetry that the field leaves. Gaps are on a finer mesh through Γ. A hybrid's is for the r²SCAN+rVV10 structure, as PBEsol's gap there plus the hybrid's change from it on a coarse mesh. The dielectric-dependent hybrid is PBE0 with its share of exact exchange set to 1 over PBEsol's mean optical permittivity there.", "definitions": "Permittivities are relative and at fixed strain, for one domain with classical ions at 0 K, and have no part from moving walls, hopping defects or carriers. a, b and c are the conventional axes of the ideal perovskite structure, as this cell deforms them. Where it shears them, values along a, b and c are along the three perpendicular directions that lie nearest to them. A mean is a third of the trace. A numerical range is for every force constant being 0.1 eV/Å² stiffer or softer, and a permittivity is given as over a value where a direction that carries a dipole is too flat to resolve. The permittivity between two fields is the change in electric displacement over the change in field, each applied to the relaxed cell. An axis's soft mode is the lowest transverse vibration that gives at least a tenth of the ions' permittivity along it, or else the one that gives most. Where several give about a tenth, a slight change in the forces can change which that is. A negative frequency is an imaginary one. A polar distortion is one that allows a polarisation which the ions on their ideal sites wouldn't, and may be only a dopant's off-centring. Shifts are from the nearest ideal sites, less the anions' mean shift. Their polarisation has no part from the electrons, and includes that of the atoms that move around a dopant or vacancy, which isn't ferroelectricity. Space groups hold within 0.012 Å, and coordinations are Hoppe's effective ones. A cell's framework is the bonds of the cations on Ti's sites, up to 1.3 times each one's mean length. The cell counts as its phase while it keeps most of the ideal framework's bonds, gains few others, and keeps roughly its shape, so it may be tilted, distorted, or rebuilt around a dopant.", "known_errors": ["Against measurements, where the first method is judged by marks that were set beforehand. In these checks alone, a cell with any polar distortion counts as having a 1/ε of 0, since none of the measured crystals is ferroelectric.", "1/ε of titanates and KTaO₃ at room temperature, in r²SCAN+rVV10, PBEsol and the LDA: 5 values are off by a mean 46%, 61% and 32%, or with signs −43%, −61% and −12% (mark 20%). That misses. Scored again afterwards, with each polar cell's own permittivity: 5 values are off by a mean 36%, 42% and 32%, or with signs −33%, −41% and −12%.", "1/ε of rutile, titanates and BaZrO₃ under 50 K, in r²SCAN+rVV10, PBEsol and the LDA: 6 values are off by a mean 32%, 49% and 31%, or with signs −27%, −49% and −2.7% (mark 20%). That misses.", "1/ε between undoped oxides or their axes, in r²SCAN+rVV10, PBEsol and the LDA: 20 changes are off by 23%, 24% and 26% of their mean size (mark 50%); the sign is right in 20, 20 and 20 of 20 (mark 80%). That passes. Scored again afterwards, with each polar cell's own permittivity: 20 changes are off by 24%, 26% and 26% of their mean size; the sign is right in 20, 19 and 20 of 20.", "Whether a crystal, alloy or strained film is ferroelectric when cold, in r²SCAN+rVV10, PBEsol and the LDA: it's right in 17, 15 and 17 of 19 (mark 80%). That passes.", "SrTiO₃'s permittivity between ±1 MV/cm at room temperature, from a fit that is probably extrapolated, and which of two directions in rutile a field lowers more, in r²SCAN+rVV10, PBEsol and the LDA: 1 value is off by 39%, 54% and 17%, or with signs 39%, 54% and 17% (mark 30%); the sign is right in 1, 1 and 1 of 1 (mark 100%). That misses.", "Undoped oxides' soft modes at room temperature, in r²SCAN+rVV10, PBEsol and the LDA: 11 values are off by a mean 17%, 27% and 15%, or with signs −14%, −27% and −9% (mark 15%). That misses.", "Undoped oxides' lattice constants at room temperature, in r²SCAN+rVV10, PBEsol and the LDA: 12 values are off by a mean 0.2%, 0.3% and 1.2%, or with signs −0.2%, −0.3% and −1.2% (mark 0.5%). That passes.", "Undoped oxides' optical permittivity, which for the first method is PBEsol's on its structure, in r²SCAN+rVV10, PBEsol and the LDA: 7 values are off by a mean 15%, 16% and 15%, or with signs 15%, 16% and 15% (mark 10%). That misses.", "Undoped oxides' gaps, mostly optical ones, in HSE06, the dielectric-dependent hybrid, r²SCAN+rVV10, PBEsol and the LDA: 18 values are off by a mean 8%, 6%, 29%, 42% and 40%, or with signs −2.6%, 3.0%, −29%, −42% and −40% (mark 10%); 11 changes are off by 38%, 20%, 38%, 48% and 43% of their mean size (mark 50%); the sign is right in 10, 11, 10, 9 and 10 of 11 (mark 80%). That passes.", "A ferroelectric cell's permittivity is that of one frozen domain. So a dopant or strain that makes it more polar can lower it here, and yet raise it at room temperature, by bringing the Curie point nearer. No such permittivity has a check against measurements.", "A finer k-mesh moved a soft mode's force constant by up to 0.1 eV/Å² in rutile, anatase and SrTiO₃, which is about 3% of a permittivity of 100, and 30% of one of 1,000. Equivalent axes can differ by as much. Four cases were repeated whole on finer meshes, which moved their gaps by under 1%.", "In the first 63 repeats in Quantum ESPRESSO, with other potentials, PBEsol's 1/ε differed by a median 3%. Soft crystals differed more: KTaO₃'s permittivity was about 330 here and 2,500 there, and BaO's 109 and 75.", "The learned potential slightly favours polar forms. Of the first 135 cells that were searched again from another seed, two ended lower, by 1 and 4 meV per formula unit. "], "doubts": ["Some of these results are doubtful; see the notes after them."], "static_permittivity_along_a_b_c": {"r²SCAN+rVV10": [90.9, 90.9, 23.5], "PBEsol": [81.5, 81.5, 22.5], "LDA": [170, 170, 32.1]}, "mean_static_permittivity": {"r²SCAN+rVV10": 68.4, "PBEsol": 61.8, "LDA": 124}, "optical_permittivity_along_a_b_c": {"PBEsol on the r²SCAN+rVV10 structure": [7.26, 7.26, 6.7], "PBEsol": [7.18, 7.18, 6.62], "LDA": [7.66, 7.66, 7.11]}, "along b (the most polarisable axis in PBEsol)": {"static_permittivity's_numerical_range": {"r²SCAN+rVV10": [87.2, 94.9], "PBEsol": [78.5, 84.8], "LDA": [158, 184]}, "permittivity_between_fields_of_±1_MV_per_cm": {"r²SCAN+rVV10": 89.8, "PBEsol": 81.0, "LDA": 165}, "polarisation_gained_in_each_field_uC_per_cm2": {"r²SCAN+rVV10": [7.87, 7.87], "PBEsol": [7.08, 7.08], "LDA": [14.53, 14.53]}, "energy_stored_in_each_field_J_per_cm3": {"r²SCAN+rVV10": [3.89, 3.89], "PBEsol": [3.52, 3.52], "LDA": [7.08, 7.08]}}, "soft_mode_along_a_b_c_per_cm": {"r²SCAN+rVV10": [94, 94, 156], "PBEsol": [94, 94, 155], "LDA": [79, 79, 142]}, "its_share_of_the_ions'_permittivity": {"r²SCAN+rVV10": [0.58, 0.58, 0.6], "PBEsol": [0.51, 0.51, 0.59], "LDA": [0.73, 0.73, 0.6]}, "the_cell's_lowest_and_highest_optical_vibration_per_cm": {"PBEsol": [51, 833]}, "gap_eV": {"r²SCAN+rVV10": 2.06, "PBEsol": 1.7, "LDA": 1.53, "HSE06": 2.97, "dielectric-dependent hybrid": 2.84}, "dielectric-dependent_hybrid's_share_of_exact_exchange": 0.141, "space_group": {"r²SCAN+rVV10": "P4mm, with a polar distortion", "PBEsol": "P4mm, with a polar distortion", "LDA": "P4mm, with a polar distortion"}, "a_b_c_A": {"r²SCAN+rVV10": [3.875, 3.875, 4.217], "PBEsol": [3.861, 3.861, 4.264], "LDA": [3.859, 3.859, 4.054]}, "angles_deg": {"r²SCAN+rVV10": [90.0, 90.0, 90.0], "PBEsol": [90.0, 90.0, 90.0], "LDA": [90.0, 90.0, 90.0]}, "volume_per_formula_unit_A3": {"r²SCAN+rVV10": 63.33, "PBEsol": 63.56, "LDA": 60.37}, "mean_polar_shift_of_Ti_along_a_b_c_A": {"r²SCAN+rVV10": [0.0, 0.0, -0.354], "PBEsol": [0.0, 0.0, -0.376], "LDA": [0.0, 0.0, -0.276]}, "polarisation_of_the_ions'_shifts_by_formal_charges_uC_per_cm2": {"r²SCAN+rVV10": 61.8, "PBEsol": 65.4, "LDA": 51.2}, "mean_angle_at_the_anions_that_join_octahedra_deg": {"r²SCAN+rVV10": 166.0, "PBEsol": 165.2, "LDA": 168.6}, "what_explains_them_in_r²SCAN+rVV10": {"by_element": {"Pb": {"mean_bond_A": 2.623, "shortest_bond_A": 2.507, "coordination": 7.9, "largest_shift_A": 0.51, "mean_PBEsol_born_charge_along_a_b_c_e": [3.73, 3.73, 3.44]}, "Ti": {"mean_bond_A": 1.91, "shortest_bond_A": 1.763, "coordination": 4.7, "largest_shift_A": 0.35, "mean_PBEsol_born_charge_along_a_b_c_e": [6.06, 6.06, 5.13]}, "O": {"largest_shift_A": 0.01, "mean_PBEsol_born_charge_along_a_b_c_e": [-3.26, -3.26, -2.86]}}, "framework's_bonds": {"ideal": 24, "lost": 0, "new": 0}, "valence_edge": {"over_the_mean_potential_at_the_oxygen_cores_eV": 123.02, "elements'_shares": {"O": 0.66, "Pb": 0.33}}, "conduction_edge": {"over_the_mean_potential_at_the_oxygen_cores_eV": 125.08, "elements'_shares": {"Ti": 0.98}}}, "wholly_in_r²SCAN+rVV10": {"method": "The same structure and force constants, with r²SCAN+rVV10's own optical permittivity and Born charges, from finite fields on a k-mesh of their own. In tests in PBEsol, such meshes made the optical permittivity 2 to 3% too low.", "static_permittivity_along_a_b_c": [88.8, 88.8, 23.0], "optical_permittivity_along_a_b_c": [6.48, 6.48, 6.08]}, "r²SCAN+rVV10_structure": {"cell_A": [[3.875, 3.875, 0.0], [3.875, -3.875, 0.0], [0.0, 0.0, -8.434]], "fractional_positions": {"Pb": "0.0000 0.0000 0.5403; 0.0000 0.0000 0.0403; 0.5000 0.5000 0.5403; 0.5000 0.5000 0.0403", "Ti": "0.0000 0.5000 0.7714; 0.0000 0.5000 0.2714; 0.5000 0.0000 0.7714; 0.5000 0.0000 0.2714", "O": "0.0000 0.5000 0.4804; 0.0000 0.5000 0.9804; 0.2500 0.2500 0.7289; 0.5000 0.0000 0.4804; 0.2500 0.2500 0.2289; 0.5000 0.0000 0.9804; 0.2500 0.7500 0.7289; 0.2500 0.7500 0.2289; 0.7500 0.2500 0.7289; 0.7500 0.7500 0.7289; 0.7500 0.2500 0.2289; 0.7500 0.7500 0.2289"}}, "notes_on_the_results": {"doubts": ["The functionals end in different forms of the perovskite cell, whose framework's bonds number 24 in r²SCAN+rVV10, 20 in PBEsol and 24 in the LDA.", "In r²SCAN+rVV10, PBEsol and the LDA the cell is polar, so its permittivity may be a frozen ferroelectric's, and far from that at room temperature."]}, "run_times": ["a search with the learned potential PET-MAD, 4 runs (10 to 20 atoms): 41 to 115 s each on 16 vCPUs (AMD EPYC).", "PBEsol relaxation in VASP, 9 runs (20 atoms): 95 to 377 s each on 16 vCPUs (AMD EPYC, Intel Xeon).", "PBEsol forces on displaced atoms in VASP (20 atoms): 895 s on 16 vCPUs (AMD EPYC).", "r²SCAN+rVV10 relaxation in VASP, 3 runs (20 atoms): 395 to 1,140 s each on 16 vCPUs (AMD EPYC).", "PBEsol permittivity and Born charges by perturbation theory in VASP, 2 runs (20 atoms): 817 to 1,710 s each on 16 vCPUs (AMD EPYC).", "r²SCAN+rVV10 forces on displaced atoms in VASP, 2 runs (20 atoms): 616 to 724 s each on 16 vCPUs (AMD EPYC, Intel Xeon).", "LDA relaxation in VASP, 3 runs (20 atoms): 126 to 854 s each on 16 vCPUs (AMD EPYC).", "LDA forces on displaced atoms in VASP (20 atoms): 1,448 s on 16 vCPUs (AMD EPYC).", "r²SCAN+rVV10 relaxation under constant forces in VASP (20 atoms): 806 s on 16 vCPUs (Intel Xeon).", "r²SCAN+rVV10 levels on a fine mesh in VASP (20 atoms): 391 s on 16 vCPUs (AMD EPYC).", "PBEsol relaxation under constant forces in VASP (20 atoms): 224 s on 16 vCPUs (AMD EPYC).", "PBEsol levels on a fine mesh in VASP, 4 runs (20 atoms): 129 to 256 s each on 16 vCPUs (AMD EPYC, Intel Xeon).", "LDA permittivity and Born charges by perturbation theory in VASP (20 atoms): 827 s on 16 vCPUs (AMD EPYC).", "LDA relaxation under constant forces in VASP (20 atoms): 219 s on 16 vCPUs (Intel Xeon).", "LDA levels on a fine mesh in VASP (20 atoms): 253 s on 16 vCPUs (AMD EPYC).", "HSE06 single point in VASP, 3 runs (20 atoms): 578 to 927 s each on 32 vCPUs (AMD EPYC, Intel Xeon).", "dielectric-dependent hybrid single point in VASP (20 atoms): 513 s on 32 vCPUs (AMD EPYC).", "r²SCAN+rVV10 permittivity and Born charges in finite fields in VASP (20 atoms): 2,392 s on 32 vCPUs (Intel Xeon).", "PBEsol levels corrected by G₀W₀ in VASP (5 atoms): 1,114 s on 32 vCPUs (AMD EPYC)."]}